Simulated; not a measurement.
{"formula": "TiTa2Al", "space_group": "P4/mmm", "property": "electric field gradients and quadrupole couplings", "method": {"name": "r²SCAN", "program": "dft", "known_error": "In our tests on 74 crystals, 83 quadrupole couplings of various elements lay typically 10% from the measured ones, and within 25% four times in five, though small ones can be far off."}, "notes": ["The gradients are for atoms at rest. Vzz is the tensor's principal value of largest size. A coupling is the size of eQVzz/h, for the isotope's tabulated quadrupole moment Q (Stone, IAEA, INDC(NDS)-0833, 2021).", "Spin–orbit coupling is left out, which can move the gradients at and beside Ta. In our tests it moved some heavy elements' by next to nothing, and Bi's in Bi₂Se₃ by over half."], "caution": "Some of these results are doubtful; see the notes after them.", "values": {"sites": {"Ti": {"Vzz_1e21_V_per_m2": -6.82, "asymmetry": 0.0, "isotope": "49Ti", "quadrupole_coupling_size_MHz": 40.7, "highest_NQR_line_MHz": 8.73}, "Ta": {"Vzz_1e21_V_per_m2": 9.38, "asymmetry": 0.45, "isotope": "181Ta", "quadrupole_coupling_size_MHz": 719, "highest_NQR_line_MHz": 151}, "Al": {"Vzz_1e21_V_per_m2": -0.93, "asymmetry": 0.0, "Vzz_axis": "along c", "isotope": "27Al", "quadrupole_coupling_size_MHz": 3.3, "highest_NQR_line_MHz": 0.989}}}, "structure": {"cell": {"a": 3.923, "c": 4.439}, "sites": [["Ti", "1a", 0, 0, 0], ["Ta", "2e", 0, 0.5, 0.5], ["Al", "1c", 0.5, 0.5, 0]], "relaxed_in": "r²SCAN", "starting_structure": "a calculated one from the Alexandria database"}, "ground_state": {"method": "r²SCAN", "program": "dft", "energy_above_hull_meV_per_atom": 72, "magnetic_order": "none"}, "notes_on_the_results": {"notes": ["By Löwdin's projections, Al's p orbital along the axis of Vzz holds 0.95 electrons, and the two across it 0.85 each on average. These counts move charge from anions to cations, so they compare only between sites with like neighbours, and to about 0.03 electron. In our tests an imbalance of under 0.2 electron followed the gradient poorly.", "At Ti and Ta, a coarser mesh of k-points may change the gradient by up to a quarter, or by 0.04 × 10²¹ V/m² where it is small."]}, "run_times": {"this_property": ["r²SCAN single point with electric field gradients (4 atoms, 14,400 k-points): 13 s on 16 vCPUs (AMD EPYC).", "r²SCAN single point with electric field gradients (4 atoms, 5,780 k-points): 18 s on 4 vCPUs (AMD EPYC).", "r²SCAN single point (4 atoms, 3,136 k-points): 14 s on 4 vCPUs (AMD EPYC).", "Together these used 5.6 vCPU-minutes."]}}